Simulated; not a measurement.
{"formula": "Tl3LaBr6", "space_group": "P2_1/c", "property": "electric field gradients and quadrupole couplings", "method": {"name": "r²SCAN+rVV10", "program": "dft", "known_error": "In our tests on 74 crystals, 83 quadrupole couplings of various elements lay typically 10% from the measured ones, and within 25% four times in five, though small ones can be far off."}, "notes": ["The gradients are for atoms at rest. Vzz is the tensor's principal value of largest size. A coupling is the size of eQVzz/h, for the isotope's tabulated quadrupole moment Q (Stone, IAEA, INDC(NDS)-0833, 2021). A site's number counts its element's sites in the structure's order.", "Spin–orbit coupling is left out, which can move the gradients at and beside Tl. In our tests it moved some heavy elements' by next to nothing, and Bi's in Bi₂Se₃ by over half.", "We haven't compared a gradient at Tl1 and Tl2 with measurement, so the known error doesn't cover it.", "The remaining notes are on the crystal's structure and ground state.", "Without spin–orbit coupling, the gap in r²SCAN+rVV10 of a halide of Tl or Pb is typically about 10% too narrow.", "With spin–orbit coupling a gap in r²SCAN+rVV10 is usually too narrow, so it needn't be nearer the real one than the gap without."], "values": {"sites": {"Tl1": {"Vzz_1e21_V_per_m2": 5.43, "asymmetry": 0.41}, "Tl2": {"Vzz_1e21_V_per_m2": 5.44, "asymmetry": 0.6}, "La": {"Vzz_1e21_V_per_m2": -1.53, "asymmetry": 0.68, "isotope": "139La", "quadrupole_coupling_size_MHz": 7.6, "highest_NQR_line_MHz": 1.55}, "Br1": {"Vzz_1e21_V_per_m2": 4.08, "asymmetry": 0.13, "Vzz_axis": "at 34° to its shortest bond (to La)", "isotope": "79Br", "quadrupole_coupling_size_MHz": 30.4, "highest_NQR_line_MHz": 15.3}, "Br2": {"Vzz_1e21_V_per_m2": 7.08, "asymmetry": 0.57, "Vzz_axis": "towards a neighbouring La", "isotope": "79Br", "quadrupole_coupling_size_MHz": 52.8, "highest_NQR_line_MHz": 27.8}, "Br3": {"Vzz_1e21_V_per_m2": -6.21, "asymmetry": 0.53, "Vzz_axis": "at 73° to its shortest bond (to La)", "isotope": "79Br", "quadrupole_coupling_size_MHz": 46.4, "highest_NQR_line_MHz": 24.2}}}, "structure": {"cell": {"a": 7.567, "b": 8.669, "c": 12.759, "beta": 120.53}, "sites": [["Tl", "2a", 0, 0, 0], ["Tl", "4e", 0.1932, 0.1002, 0.7399], ["La", "2d", 0.5, 0, 0.5], ["Br", "4e", 0.1218, 0.1623, 0.4463], ["Br", "4e", 0.2734, 0.7078, 0.4202], ["Br", "4e", 0.4217, 0.0667, 0.2546]], "relaxed_in": "r²SCAN+rVV10", "starting_structure": "a calculated one from the Alexandria database"}, "ground_state": {"method": "r²SCAN+rVV10", "program": "dft", "energy_above_hull_meV_per_atom": 60, "magnetic_order": "none"}, "notes_on_the_results": {"notes": ["By Löwdin's projections, Br1's p orbital along the axis of Vzz holds 1.75 electrons, and the two across it 1.81 each on average; Br2's p orbital along the axis of Vzz holds 1.73 electrons, and the two across it 1.83 each on average; Br3's p orbital along the axis of Vzz holds 1.85 electrons, and the two across it 1.76 each on average. These counts move charge from anions to cations, so they compare only between sites with like neighbours, and to about 0.03 electron. In our tests an imbalance of under 0.2 electron followed the gradient poorly."]}, "run_times": {"this_property": ["r²SCAN+rVV10 single point with electric field gradients (20 atoms, 60 k-points): 9 s on 16 vCPUs (AMD EPYC).", "r²SCAN+rVV10 single point (20 atoms, 60 k-points): 35 s on 16 vCPUs (Intel Xeon).", "Together these used 12 vCPU-minutes."]}}